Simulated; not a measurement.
{"material": "ZnS with Ca on 33.3% of the cation sites, stress-free", "wanted": "its permittivity, stiffness and piezoelectric constants", "series": ["ZnS with 16 X on cation sites, in a cell of 48 formula units, stress-free: the element X changes", "ZnS with n Ca on cation sites, in a cell of 48 formula units, stress-free: the number n changes"], "method": "Plane-wave PAW DFT in our DFT code, at 0 K, in a neutral periodic cell of 48 formula units, Zn32Ca16S48, with a smooth cutoff centred at 570 eV (510 in HSE06). Structures were searched with the learned potential PET-MAD, and relaxed on the forces of r²SCAN+rVV10. The cations are in one fixed quasi-random arrangement. The cell's a and c are relaxed, and it keeps its hexagonal shape. Values in r²SCAN, PBEsol, LDA and HSE06 are each relaxed again in that functional, on its own lattice. Gaps are between the last filled and the first empty level on four k-points that include Γ, after a search for lower electronic states. Optical permittivities and Born charges are by perturbation theory, on k-points that our DFT code refines. The ions' harmonic response, the stiffness and the Berry phases are by finite differences on a shifted 2×2×2 k-mesh, and in HSE06 on those four points.", "definitions": "Permittivities are relative and at fixed strain, stiffnesses are at fixed field, and piezoelectric constants are the proper ones. All are those of one domain, with no part from moving walls, hopping defects or a change of phase. Axis 3 is c, from a cation to the anion that it bonds along c, and the tensors are averaged about it. d33f = e33/C33 and e31f = e31 − e33·C13/C33 are a clamped film's, kt² = e33²/(e33² + ε₀·ε33·C33), and the sound speed is the longitudinal one at open circuit. The effective polar frequency is that at which one vibration with all the Born charges' strength would give the ions' part of the permittivity. The shifts are means along axis 3, for a field or a strain along it, and linearity is tested only there. Coordinations are Hoppe's effective ones.", "known_errors": ["Mean errors of r²SCAN+rVV10 against measurements at room temperature, with marks that were set beforehand: undoped wurtzites' stiffness, 5% on 15 values (mark 10%); undoped wurtzites' piezoelectric constants, 17% on 6 values (mark 20%); undoped wurtzites' static permittivity, 8% on 5 values (mark 15%); d33 in wurtzite alloys other than AlScN, 57% on 4 values (mark 30%), which misses; their gain in d33, 37% on 6 changes with doping (mark 50%); wurtzites' optical permittivity, 12% on 11 values (mark 10%) and 37% on 5 changes with doping (mark 50%), which misses.", "Most alloys' measured values are films' or resonators', and laboratories differ by up to about half, so that error may not all be the method's. Strained films, GaN's piezoelectric constants and hosts other than AlN, GaN and ZnO weren't checked against measurements.", "Against denser k-meshes, in three alloys, the semilocal permittivities, stiffnesses and e33 moved by 0.2% at most, and the shears' e by under 2%.", "In 8 polar cells VASP, along our DFT code's patterns of shifts, differed on average by 12.6% in the ions' part of ε33, 1.2% in e33 and 0.3% in C33.", "In 12 nitride alloys, the standard deviation between two or three quasi-random arrangements was 0 to 8% in e33, 1 to 12% in d33f and 0 to 5% in ε33."], "doubts": ["Some of these results are doubtful; see the notes after them."], "phases": {"wurtzite": {"static_permittivity_33": {"r²SCAN+rVV10": 10.64, "r²SCAN": 10.58, "PBEsol": 11.35, "LDA": 11.48, "HSE06": 10.3}, "static_permittivity_11": {"r²SCAN+rVV10": 10.09, "r²SCAN": 8.89, "PBEsol": 10.58, "LDA": 10.26, "HSE06": 8.44}, "optical_permittivity_33": {"r²SCAN+rVV10": 5.02, "r²SCAN": 4.88, "PBEsol": 5.57, "LDA": 5.81, "HSE06": 4.61}, "optical_permittivity_11": {"r²SCAN+rVV10": 4.95, "r²SCAN": 4.79, "PBEsol": 5.44, "LDA": 5.7, "HSE06": 4.52}, "e33_C_per_m2": {"r²SCAN+rVV10": 0.98, "r²SCAN": 1.06, "PBEsol": 0.99, "LDA": 0.99, "HSE06": 1.09}, "e31_C_per_m2": {"r²SCAN+rVV10": -0.23, "r²SCAN": -0.21, "PBEsol": -0.21, "LDA": -0.23, "HSE06": -0.22}, "e15_C_per_m2": {"r²SCAN+rVV10": -0.31, "r²SCAN": -0.23, "PBEsol": -0.31, "LDA": -0.25, "HSE06": -0.18}, "d33_pm_per_V": {"r²SCAN+rVV10": 22.3, "r²SCAN": 30.3, "PBEsol": 24.6, "LDA": 19.5, "HSE06": 37.3}, "d31_pm_per_V": {"r²SCAN+rVV10": -8.3, "r²SCAN": -11.8, "PBEsol": -9.4, "LDA": -7.3, "HSE06": -14.0}, "d15_pm_per_V": {"r²SCAN+rVV10": -19.8, "r²SCAN": -14.0, "PBEsol": -22.3, "LDA": -13.7, "HSE06": -10.2}, "d33f_pm_per_V": {"r²SCAN+rVV10": 18.14, "r²SCAN": 16.36, "PBEsol": 20.45, "LDA": 13.47, "HSE06": 18.1}, "e31f_C_per_m2": {"r²SCAN+rVV10": -0.47, "r²SCAN": -0.83, "PBEsol": -0.43, "LDA": -0.63, "HSE06": -0.97}, "thickness_coupling_kt2_percent": {"r²SCAN+rVV10": 15.9, "r²SCAN": 15.6, "PBEsol": 16.8, "LDA": 11.6, "HSE06": 17.8}, "C33_GPa": {"r²SCAN+rVV10": 54, "r²SCAN": 65, "PBEsol": 49, "LDA": 73, "HSE06": 60}, "C11_GPa": {"r²SCAN+rVV10": 44, "r²SCAN": 72, "PBEsol": 37, "LDA": 72, "HSE06": 79}, "C12_GPa": {"r²SCAN+rVV10": 19, "r²SCAN": 44, "PBEsol": 13, "LDA": 40, "HSE06": 47}, "C13_GPa": {"r²SCAN+rVV10": 14, "r²SCAN": 38, "PBEsol": 11, "LDA": 30, "HSE06": 41}, "C44_GPa": {"r²SCAN+rVV10": 16, "r²SCAN": 16, "PBEsol": 14, "LDA": 18, "HSE06": 18}, "sound_speed_along_c_km_per_s": {"r²SCAN+rVV10": 4.37, "r²SCAN": 4.83, "PBEsol": 4.15, "LDA": 4.83, "HSE06": 4.77}, "gap_eV": {"r²SCAN+rVV10": 2.68, "r²SCAN": 2.77, "PBEsol": 2.18, "LDA": 2.11, "HSE06": 3.36}, "lattice_constants_A": {"r²SCAN+rVV10": [4.027, 6.257], "r²SCAN": [4.064, 6.305], "PBEsol": [4.013, 6.25], "LDA": [3.952, 6.148], "HSE06": [4.084, 6.357]}, "what_explains_them_in_r²SCAN+rVV10": {"c_over_a": 1.554, "mean_u": 0.392, "least_and_most_buckling_of_a_column_A": [0.39, 0.87], "volume_per_cation_site_A3": 43.94, "density_g_per_cm3": 3.363, "by_element": {"Zn": {"coordination": 3.9, "bond_A": 2.35, "bader_charge_e": 0.96, "born_charge_11_33_e": [1.97, 1.99], "shift_against_S_pm_per_MV_per_cm": 0.39, "shift_against_S_pm_per_percent_of_strain": 0.64}, "Ca": {"coordination": 4.4, "bond_A": 2.711, "bader_charge_e": 1.51, "born_charge_11_33_e": [2.18, 2.4], "shift_against_S_pm_per_MV_per_cm": 1.03, "shift_against_S_pm_per_percent_of_strain": 4.09}, "S": {"coordination": 3.6, "bond_A": 2.412, "bader_charge_e": -1.14, "born_charge_11_33_e": [-2.04, -2.13]}}, "largest_shear_stress_that_the_held_shape_leaves_GPa": 0.4, "effective_polar_frequency_11_33_per_cm": [215, 216], "ions'_part_of_the_permittivity_33": {"linear": 5.61, "between fields of ±1 MV/cm": 5.62}, "with_the_ions_clamped": {"e33_C_per_m2": -0.49, "C33_GPa": 142}, "ions'_part_of_e33_C_per_m2": {"linear": 1.47, "between strains of ±0.5%": 1.47}}}}, "changes": {"from": "ZnS, stress-free", "the wurtzite phase's static permittivity along c": {"r²SCAN+rVV10": 2.01, "r²SCAN": 1.82, "PBEsol": 2.15, "LDA": 2.49, "HSE06": 1.69, "methods_agree_on_the_sign": "yes"}, "the wurtzite phase's e33, in C/m²": {"r²SCAN+rVV10": 0.77, "r²SCAN": 0.9, "PBEsol": 0.82, "LDA": 0.8, "HSE06": 0.93, "methods_agree_on_the_sign": "yes"}, "the wurtzite phase's d33 with its plane clamped, in pm/V": {"r²SCAN+rVV10": 16.79, "r²SCAN": 15.3, "PBEsol": 19.32, "LDA": 12.3, "HSE06": 17.02, "methods_agree_on_the_sign": "yes"}, "the wurtzite phase's thickness coupling kt², in %": {"r²SCAN+rVV10": 15.5, "r²SCAN": 15.4, "PBEsol": 16.6, "LDA": 11.3, "HSE06": 17.6, "methods_agree_on_the_sign": "yes"}, "the wurtzite phase's C33, in GPa": {"r²SCAN+rVV10": -101, "r²SCAN": -87, "PBEsol": -101, "LDA": -91, "HSE06": -83, "methods_agree_on_the_sign": "yes"}}, "r²SCAN+rVV10_structure_of_the_wurtzite_phase": {"cell_A": [[12.082, 0.0, 0.0], [0.0, 13.951, 0.0], [0.0, 0.0, 12.514]], "fractional_positions": {"Zn": "0.0071 0.0200 0.0004; 0.1704 0.2458 0.0035; 0.0075 0.1585 0.2579; 0.9902 0.0101 0.5087; 0.1379 0.2608 0.5054; 0.9906 0.1698 0.7567; 0.1487 0.4176 0.7608; 0.0005 0.6773 0.2684; 0.1657 0.9295 0.2725; 0.9775 0.4906 0.5168; 0.0025 0.6683 0.7381; 0.1619 0.9208 0.7467; 0.3419 0.1759 0.2720; 0.4957 0.3985 0.2669; 0.5198 0.2486 0.5131; 0.3237 0.4975 0.0244; 0.5020 0.7473 0.9997; 0.5292 0.9241 0.2719; 0.5280 0.7395 0.5069; 0.5045 0.9061 0.7384; 0.8244 0.2286 0.0042; 0.6781 0.1658 0.2655; 0.6852 0.9933 0.5060; 0.8282 0.2457 0.5104; 0.6787 0.1503 0.7572; 0.8116 0.4039 0.7547; 0.6299 0.5011 0.9958; 0.8556 0.9253 0.2607; 0.6805 0.5065 0.5078; 0.8374 0.7493 0.5135; 0.6733 0.6708 0.7549; 0.8431 0.9277 0.7499", "Ca": "0.1211 0.4097 0.2091; 0.9617 0.4877 0.9603; 0.1376 0.7779 0.0442; 0.1774 0.7514 0.4749; 0.3375 0.0164 0.0199; 0.5227 0.2747 0.9843; 0.3540 0.0096 0.4693; 0.3223 0.1627 0.7210; 0.4873 0.4276 0.7035; 0.3810 0.6651 0.2255; 0.3141 0.4820 0.4574; 0.3198 0.6686 0.7797; 0.6609 0.9617 0.0177; 0.7960 0.4098 0.2451; 0.8527 0.7510 0.9496; 0.7214 0.6696 0.2285", "S": "0.0139 0.0040 0.1904; 0.1743 0.2223 0.1909; 0.9879 0.1672 0.4435; 0.1128 0.4073 0.4263; 0.0009 0.0111 0.6933; 0.1342 0.2630 0.6909; 0.9996 0.1800 0.9436; 0.1660 0.4116 0.9610; 0.9481 0.5353 0.1760; 0.1761 0.7578 0.2507; 0.9823 0.6513 0.4527; 0.1510 0.9421 0.4517; 0.9793 0.4950 0.7105; 0.1499 0.7634 0.6877; 0.0373 0.6578 0.9184; 0.1589 0.9403 0.9332; 0.3515 0.0036 0.2389; 0.5112 0.2416 0.2068; 0.3308 0.2059 0.4597; 0.5247 0.4096 0.4564; 0.3367 0.9745 0.6828; 0.5254 0.2384 0.6988; 0.3309 0.1883 0.9336; 0.4684 0.4517 0.9186; 0.3294 0.4724 0.2146; 0.5511 0.7854 0.1751; 0.3745 0.6655 0.4409; 0.5367 0.9005 0.4523; 0.2844 0.5012 0.6752; 0.5156 0.7432 0.6923; 0.3300 0.6680 0.0025; 0.4792 0.8950 0.9221; 0.6887 0.0069 0.2212; 0.8432 0.2301 0.1901; 0.6713 0.1588 0.4521; 0.8231 0.4066 0.4579; 0.6728 0.9919 0.6932; 0.8281 0.2444 0.6973; 0.6763 0.1422 0.9417; 0.7702 0.3886 0.9427; 0.6145 0.5054 0.1818; 0.8899 0.7826 0.1685; 0.6868 0.6634 0.4453; 0.8453 0.9114 0.4489; 0.6842 0.5143 0.6924; 0.8364 0.7569 0.7055; 0.6585 0.6596 0.9441; 0.8580 0.9369 0.9327"}}, "notes_on_the_results": {"doubts": ["The wurtzite phase's softest strain has a modulus of 6 GPa in r²SCAN+rVV10, 13 GPa in r²SCAN, 2 GPa in PBEsol, 15 GPa in LDA and 15 GPa in HSE06, so the constants d that involve it are uncertain."]}, "run_times": ["one phase's search with PET-MAD, and its r²SCAN+rVV10 relaxations in our DFT code, 2 runs (96 atoms): 205 to 252 s each on 8 vCPUs (AMD EPYC).", "r²SCAN+rVV10 relaxations and responses to fields and strains, for 1 phase, in our DFT code (96 atoms): 5,814 s on 16 vCPUs (AMD EPYC).", "the phases relaxed again in r²SCAN, in our DFT code, with steps from PET-MAD (96 atoms): 63 s on 8 vCPUs (AMD EPYC).", "r²SCAN relaxations and responses to fields and strains, for 1 phase, in our DFT code (96 atoms): 4,646 s on 16 vCPUs (Intel Xeon).", "the phases relaxed again in PBEsol, in our DFT code, with steps from PET-MAD (96 atoms): 101 s on 8 vCPUs (Intel Xeon).", "PBEsol relaxations and responses to fields and strains, for 1 phase, in our DFT code (96 atoms): 6,510 s on 16 vCPUs (Intel Xeon).", "the phases relaxed again in LDA, in our DFT code, with steps from PET-MAD (96 atoms): 257 s on 8 vCPUs (Intel Xeon).", "LDA relaxations and responses to fields and strains, for 1 phase, in our DFT code (96 atoms): 3,410 s on 16 vCPUs (AMD EPYC).", "HSE06 relaxations and responses to fields and strains, for 1 phase, in our DFT code (96 atoms): 425 s on one H100."]}